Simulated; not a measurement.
{"formula": "BiMn2O5", "space_group": "Pbam", "property": "relaxed structure and ground state", "method": {"name": "r²SCAN+U (U = 1.7 eV on Mn)", "program": "dft", "spin_orbit_shift_from": {"band gap": "r²SCAN+U+SOC", "formation energy": "r²SCAN+U+SOC"}, "in_general": "The crystal is relaxed with density functional theory in a plane-wave PAW code, using r²SCAN+U, with spin. That is r²SCAN, a meta-GGA functional, with Dudarev's U of 1.4 eV on Ti, 1 eV on V, 1 eV on Cr, 1.7 eV on Mn, 2.5 eV on Fe, 2.3 eV on Co, 2.4 eV on Ni, 2.7 eV on Mo and 3 eV on W. DFT starts from a learned potential's guess (PET-MAD or PET-OMat) where that lies near the starting structure, and from the starting structure too where the guess goes far. A few collinear magnetic orders are tried wherever a moment survives, and the relaxation keeps the starting symmetry unless such an order, or an order of the orbitals, lowers it. All this is at 0 K, for perfectly ordered crystals, without zero-point energy, spin–orbit coupling or long-range dispersion forces. Each U acts on the metal's d orbitals, made orthogonal to its neighbours' orbitals. Shinagawa et al. fitted the values to oxides' enthalpies and cathodes' voltages (2026, arXiv:2611.35542), and we refitted V's and Fe's to measured enthalpies, since theirs act on other orbitals and are too strong on these. With a U the d electrons can settle in several states, so the DFT code searches for the lowest within the cell. Where its orbitals have less symmetry than the crystal, the atoms are free to follow. Bonding puts some charge into orbitals that are formally empty, most often under 0.4 of an electron for each orbital and spin, but up to about 0.75 in those that point at the anions around trivalent or tetravalent Mn or Ni. So a d shell's printed occupations add up to more than its ion's count, by about 0.3 for a divalent ion in an oxide, 1 for a trivalent one, 2 for a tetravalent one, and 2 to 4.5 where it is formally empty.", "caveats": ["The reference energies of O₂, F₂, Cl₂ and each metal with a U, and most values of U, were fitted to measured formation enthalpies, which may have included this crystal's."]}, "caution": "Some of these results are doubtful; see the notes after them.", "structure": {"cell": {"a": 7.562, "b": 8.555, "c": 5.785}, "sites": [["Bi", "4g", 0.158, 0.3348, 0], ["Mn", "4e", 0, 0, 0.259], ["Mn", "4h", 0.0927, 0.6503, 0.5], ["O", "4f", 0, 0.5, 0.2859], ["O", "4g", 0.1543, 0.0561, 0], ["O", "4h", 0.1448, 0.0727, 0.5], ["O", "8i", 0.1128, 0.8004, 0.2531]], "relaxed_in": "r²SCAN+U (U = 1.7 eV on Mn)", "starting_structure": "a measured one from the Crystallography Open Database", "before_relaxation": {"space_group": "Pbam", "cell": {"a": 7.54, "b": 8.534, "c": 5.766}, "sites": [["Bi", "4g", 0.1597, 0.3357, 0], ["Mn", "4e", 0, 0, 0.262], ["Mn", "4h", 0.093, 0.646, 0.5], ["O", "4f", 0, 0.5, 0.281], ["O", "4g", 0.147, 0.075, 0], ["O", "4h", 0.147, 0.082, 0.5], ["O", "8i", 0.114, 0.824, 0.25]]}}, "values": {"volume_Å3_per_atom": 11.69, "density_g_per_cm3": 7.08, "formation_energy_eV_per_atom": -1.814, "band_gap_eV": 1.57, "least_direct_gap_eV": 1.68, "formation_energy_with_spin_orbit_eV_per_atom": -1.75, "band_gap_with_spin_orbit_eV": 1.5, "magnetic_order": "antiferromagnetic", "net_spin_moment_μB_per_formula_unit": 0.0, "largest_atomic_spin_moment_μB": 3.3}, "measured": ["Measured at an unlisted temperature: a = 7.540 Å, b = 8.534 Å and c = 5.766 Å (Niizeki and Wachi, Zeitschrift für Kristallographie 127, 173, 1968; COD 9008146). The relaxed volume is 0.9% larger. In the measured cell, the relaxed fractional coordinates put every atom within 0.21 Å of its measured place."], "notes_on_the_results": {"notes": ["Relaxed BiMn₂O₅: space group Pbam, 32 atoms in the primitive cell, 11.69 Å³ per atom, 7.08 g/cm³", "Neighbours: Bi has 8 O at 2.29 to 2.77 Å. Mn1 has 6 O (2 at 1.88, 2 at 1.91 and 2 at 1.96 Å) [MnO₆ octahedron, angles 80 to 98°]. Mn2 has 5 O (2 at 1.92, 2 at 1.93 and 1 at 2.09 Å) [MnO₅ square pyramid]. O1 and O2 have 2 Mn at 1.92 to 1.96 Å (100° apart) and 2 Bi at 2.37 to 2.48 Å. O3 has 3 Mn (2 at 1.88 and 1 at 2.09 Å). O4 has 2 Mn at 1.91 and 1.93 Å (123° apart) and 2 Bi at 2.29 and 2.77 Å. The shortest Mn–Mn distance is 2.79 Å, Bi–Mn 3.31 Å and Bi–Bi 3.70 Å.", "DFT ends in this structure both from the starting structure and from a learned potential's guess.", "Formation energy: −1.814 eV per atom, from rhombohedral Bi (space group R-3m), Mn's fitted energy and O₂'s fitted energy.", "Magnetism: antiferromagnetic, with no net moment. Spins are parallel out to 2.79 Å, and opposed in all of the Mn2–Mn2 pairs at 2.93 Å and in none of the Mn1–Mn1 pairs at 3.00 Å. The moments within atomic spheres, whose radii are about 0.4 of each atom's shortest bond and so grow with it, are Mn1 ±2.67; Mn2 ±3.30 and ±3.28 μB.", "This is the lowest state found from 45 collinear starts. On the structure relaxed from parallel spins, rougher runs with fewer k-points give the states these energies in meV per Mn, by the share of pairs that are opposed: this order (none of Mn1–Mn1 at 2.79 Å, all of Mn2–Mn2 at 2.94 Å, none of Mn1–Mn2 at 3.62 Å and half of Mn1–Mn1 at 5.71 Å), −2.3; parallel, 0; none of Mn1–Mn1 at 2.79 Å, half of Mn2–Mn2 at 2.94 Å, 1/4 of Mn1–Mn2 at 3.62 Å and none of Mn1–Mn1 at 5.71 Å, +2.0; all of Mn1–Mn1 at 2.79 Å, all of Mn2–Mn2 at 2.94 Å, half of Mn1–Mn2 at 3.62 Å and all of Mn1–Mn1 at 5.71 Å, +6.1. With each relaxed and with the full k-points, this state lies 3.1 meV per Mn below parallel spins. The list leaves out further states, from +2.4 up.", "Occupations of the d shells' natural orbitals, out of 1 for each spin, with U = 1.7 eV on Mn: Mn1, majority 0.99 × 3, 0.51 × 2 and minority 0.31 × 2, 0.13 × 2, 0.09; Mn2, majority 0.99 × 3, 0.96, 0.47 and minority 0.26, 0.12, 0.09, 0.08, 0.07.", "These electrons may settle in several states, and this is the lowest that a search found in this cell.", "Band gap (r²SCAN+U): 1.57 eV, indirect. The least direct gap is 1.68 eV. That is in the zone of the magnetic cell, which is twice as large as the crystal's primitive cell and folds its bands.", "Band gap in r²SCAN+U, with spin–orbit coupling: 1.50 eV, against 1.57 eV without it.", "Spin moments in μB with the coupling (and without it, on the same k-mesh), started from the ground state's own along c: Mn 2.67 to 3.30 (2.67 to 3.31). Orbital moments aren't counted.", "In r²SCAN+U the coupling raises the formation energy by 0.064 eV per atom, to −1.750."]}, "run_times": {"this_calculation": ["The learned potential PET-OMat, first guess at the structure, which DFT may not use (32 atoms): 13 s on 4 vCPUs (AMD EPYC).", "r²SCAN+U single point, 8 runs (32 atoms, 24 k-points, spin-polarised): 24 to 54 s each on 4 vCPUs (AMD EPYC), summing to 4.6 min.", "r²SCAN+U single point, 57 runs (spin-polarised): from 8 s (32 atoms, 36 k-points, light settings) to 2.7 min (64 atoms, 60 k-points) on 16 vCPUs, summing to 31 min.", "r²SCAN+U search for the lowest filling of the orbitals, 3 runs (spin-polarised, light settings): from 35 s to 61 s (both of those: 32 atoms, 8 k-points) on 4 vCPUs (AMD EPYC), summing to 2.4 min.", "r²SCAN+U relaxation, 6 runs (spin-polarised): from 24 s (32 atoms, 24 k-points, 7 steps) to 71 s (64 atoms, 12 k-points, 6 steps) on 16 vCPUs, summing to 4.4 min.", "r²SCAN+U single point with band energies, 2 runs (64 atoms, 60 k-points, spin-polarised): 4.7 min (bands at 62 k-points) and 8.2 min (bands at 81 k-points) on 16 vCPUs.", "r²SCAN+U+SOC single point with band energies (64 atoms, 8 k-points, bands at 12 k-points): 14 min on 32 vCPUs (Intel Xeon).", "Together these used 21 vCPU-hours."]}}